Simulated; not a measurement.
{"formula": "Y6Ni2N", "space_group": "P2_1/c", "property": "orbital make-up of the electronic states", "method": {"name": "r²SCAN, with Löwdin's projections of the states", "program": "our DFT code", "known_error": "In our tests on 61 crystals, our DFT code and VASP agreed within 0.05 eV on a centre and 1 point on a share nine times in ten, but another choice of orbitals often changes a share by 10 to 60% of itself, and typically moves a centre by 0.1 eV, or by 0.3 for an early metal's d and 0.7 for a metal's p."}, "notes": ["Our DFT code projects the states on free atoms' orbitals, made orthogonal by Löwdin's method, and our own script averages over energy, so counts and shares are approximate.", "A shell's centre is the mean energy of the middle 80% of its filled states, over all its element's atoms, and its marks are the means around their 10% and 90% points. Its count includes its share of the bonds, so a formally empty shell has one too.", "What a shell has below the lowest energy that is counted, as in the 2s bands of N, O and F, is left out, so its count can be short.", "Energies are from the Fermi level, and states are counted down to −12 eV. A shell may have gaps between its marks, so its centre is a mean and needn't be a level. Weight in a distant band can pull a mark far out, and the centre too.", "Densities of states are of both spins, and are converged to about 5%, except beside narrow peaks and in dips. Those at the Fermi level are averaged over about 0.1 eV, so beside a steep edge they take in its tail.", "The rest of the states lies in shells that aren't named, such as most elements' outer s, or in no orbital, as between the atoms. Most metals' empty p shells aren't projected on, so their neighbours' counts and shares take in part of that weight.", "The d shell of Y is wide enough to take in part of the neighbours' states, so its weight in the filled states and at the Fermi level can be too high."], "values": {"filled_shells": {"Y 4d": {"electrons_per_atom": 2.0, "centre_eV": -1.58, "lower_mark_eV": -3.7, "upper_mark_eV": -0.2}, "Ni 3d": {"electrons_per_atom": 8.9, "centre_eV": -1.96, "lower_mark_eV": -2.3, "upper_mark_eV": -1.5}, "N 2p": {"electrons_per_atom": 4.2, "centre_eV": -3.64, "lower_mark_eV": -4.2, "upper_mark_eV": -2.0}}, "states_at_the_fermi_level_per_eV_per_atom": 0.98, "mean_states_per_eV_per_atom_in_ranges_from_the_fermi_level": {"−1.5 to 0 eV": 0.72, "−0.3 to 0 eV": 0.98, "0 to 0.3 eV": 0.89, "0 to 1.5 eV": 0.9}, "shares_at_the_fermi_level_percent": {"Y 4d": 75, "Ni 3d": 10, "N 2p": 1, "the rest": 15}, "states_at_the_fermi_level_per_eV_per_atom_of_its_element": {"Y 4d": 1.11, "Ni 3d": 0.42, "N 2p": 0.08}}, "structure": {"cell": {"a": 6.377, "b": 6.8, "c": 11.407, "beta": 122.84}, "sites": [["Y", "4e", 0.1145, 0.0411, 0.2388], ["Y", "4e", 0.2441, 0.6955, 0.0654], ["Y", "4e", 0.3688, 0.1811, 0.0608], ["Ni", "4e", 0.2966, 0.0888, 0.7587], ["N", "2a", 0, 0, 0]], "relaxed_in": "r²SCAN", "starting_structure": "a calculated one from the Alexandria database"}, "ground_state": {"method": "r²SCAN", "program": "our DFT code", "energy_above_hull_meV_per_atom": 28, "magnetic_order": "none"}, "notes_on_the_results": {"notes": ["Within 1.5 eV of the Fermi level the density of states, per eV and atom and averaged over about 0.1 eV, is highest (1.28) at +1.45 eV. Within 1.5 eV of the Fermi level it is lowest (0.47) at the lower end of that range."]}, "run_times": {"this_property": ["Our DFT code, r²SCAN single point with density of states (18 atoms, 120 k-points, 770-point k-mesh for the density of states): 84 s on 16 vCPUs (AMD EPYC)."]}}